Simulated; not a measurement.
{"formula": "LaYIn3", "space_group": "Cmcm", "property": "relaxed structure and formation energy", "method": {"name": "r²SCAN", "program": "dft", "known_error": "On alloys and other crystals with few anions or none in our tests, it missed measured formation enthalpies by 0.05 eV per atom and volumes by 1.5% on average. Its competing phases and elements may have used any of our builds. Put on one zero, their energies agreed within 0.13 meV per atom in nine of ten, but about one magnetic run in fifty ended in another state."}, "notes": ["DFT took every step of the relaxation. No distortion of lower symmetry was looked for, except any that an order of spins or orbitals brings, so the crystal may be unstable against one.", "The hull is built from a list of measured and predicted phases of these elements, in the same method. Most of those were relaxed by a learned potential and then loosely by DFT, which in a few left the potential's cell as it was.", "In our tests the cohesive energies of 22 transition metals missed by 0.4 eV per atom on average, and a compound carries its elements' errors in proportion.", "The states at the Fermi level are averaged over about 0.1 eV.", "A label such as In1 counts that element's sites, in the structure's order.", "The formation energy is relative to double hcp La, hcp Y (ferromagnetic in r²SCAN, unlike the real metal; the moments lower that metal by about 40 meV per Y atom) and tetragonal In.", "Our list of phases has no other structure of this formula, so none was compared."], "caution": "Some of these results are doubtful; see the notes after them.", "structure": {"cell": {"a": 3.95, "b": 29.36, "c": 4.841}, "sites": [["La", "4c", 0, 0.0748, 0.25], ["Y", "4c", 0, 0.7888, 0.25], ["In", "4c", 0, 0.3768, 0.25], ["In", "4c", 0, 0.475, 0.25], ["In", "4c", 0, 0.6801, 0.25]], "relaxed_in": "r²SCAN", "before_relaxation": {"source": "a calculated one from the Alexandria database", "space_group": "Cmcm", "cell": {"a": 3.811, "b": 29.753, "c": 4.949}, "sites": [["La", "4c", 0, 0.0748, 0.25], ["Y", "4c", 0, 0.7877, 0.25], ["In", "4c", 0, 0.3768, 0.25], ["In", "4c", 0, 0.4751, 0.25], ["In", "4c", 0, 0.6807, 0.25]]}}, "values": {"formation_energy_eV_per_atom": -0.626, "energy_above_hull_meV_per_atom": 30, "cohesive_energy_eV_per_atom": 3.68, "band_gap_eV": 0.0, "states_at_fermi_level_per_eV_per_atom": 0.56, "unenhanced_sommerfeld_coefficient_mJ_per_K2_per_mol_of_atoms": 1.31, "density_g_per_cm3": 6.77, "volume_Å3_per_atom": 28.07, "magnetic_order": "ferromagnetic", "kind_of_order_is_decided_in_this_method": false, "net_moment_μB_per_formula_unit": 0.4, "dimensions_of_bonding": 3, "is_polar": false, "nearest_neighbours_Å": {"In–In": 2.83, "Y–In": 3.19, "La–In": 3.43}, "neighbours": {"La": "12 In at 3.43 to 3.67 Å and 2 La at 3.95 Å", "Y": "7 In (1 at 3.19 and 6 at 3.25 Å) and 6 Y (4 at 3.87 and 2 at 3.95 Å)", "In1": "3 In (1 at 2.88 and 2 at 2.94 Å), 2 Y at 3.25 Å and 4 La at 3.43 Å", "In2": "3 In (2 at 2.83 and 1 at 2.88 Å) and 6 La (4 at 3.45 and 2 at 3.53 Å)", "In3": "2 In at 2.94 Å, 5 Y (1 at 3.19 and 4 at 3.25 Å) and 2 La at 3.67 Å"}, "lowest_mixture_of_other_formulas": [{"formula": "La3In5", "space_group": "Cmcm", "share_of_atoms": 0.533, "formation_energy_eV_per_atom": -0.686, "structure_is_by_analogy": true}, {"formula": "Y3In5", "space_group": "Pnma", "share_of_atoms": 0.267, "formation_energy_eV_per_atom": -0.621, "structure_is_from": "the Materials Project"}, {"formula": "YIn", "space_group": "Cmcm", "share_of_atoms": 0.2, "formation_energy_eV_per_atom": -0.621, "structure_is_by_analogy": true}], "energy_above_that_mixture_meV_per_atom": 30}, "notes_on_the_results": {"notes": ["Started from a learned potential's guess instead, DFT relaxes the crystal into another form, which isn't clearly lower.", "The YIn in the mixture lies 17 meV per atom below a measured form, which is in space group Pm-3m (COD 1539397).", "The magnetic order is undecided, since the lowest states are too close to rank with confidence. DFT often gives a metal weak moments that the real one lacks, so this one's may not be real."]}, "run_times": {"relaxation_and_ground_state": ["The learned potential PET-MAD, first guess at the structure, which DFT may not use (10 atoms): 14 s on 4 vCPUs (AMD EPYC).", "r²SCAN single point, 13 runs (10 atoms): from 12 s (120 k-points, light settings) to 51 s (120 k-points, spin-polarised, light settings) on 4 vCPUs (AMD EPYC), summing to 5.0 min.", "r²SCAN single point, 17 runs: from 10 s (10 atoms, 200 k-points, spin-polarised, light settings) to 81 s (40 atoms, 96 k-points, spin-polarised, light settings) on 16 vCPUs (AMD EPYC), summing to 6.8 min.", "r²SCAN relaxation, 6 runs (10 atoms): from 10 s (140 k-points, 4 steps) to 48 s (160 k-points, spin-polarised, 9 steps) on 16 vCPUs (AMD EPYC), summing to 2.9 min.", "r²SCAN single point with band energies (10 atoms, 480 k-points, bands at 177 k-points, spin-polarised): 37 s on 16 vCPUs (AMD EPYC).", "Together these used 3.1 vCPU-hours."]}}